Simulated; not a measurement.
{"formula": "CoTiWO6", "space_group": "P-31c", "property": "surface energy and band edges", "of": {"face": "(2 -1 -1 4)", "termination": "half a plane of O, with O at 0.09 Å, half a plane of O at 1.07 Å and CoTiW at 1.35 Å beneath it as cut"}, "method": {"name": "r²SCAN+U (U = 2.3 eV on Co, 1.4 eV on Ti and 3 eV on W) on a slab", "program": "dft", "known_error": "Magnets with a gap are untested, and on ten faces of other crystals ionisation energies were on average 0.8 eV too low in r²SCAN and 0.4 eV off in HSE06, and up to 1.7 and 1.1 too low. No slab in those tests had a U."}, "notes": ["The slab was started in the crystal's magnetic order, and no other was tried at the face.", "The band edges are the crystal's own, and leave out the face's states in the gap.", "The moments are sizes, for each element's outermost atoms, however deep those lie. Each is within a sphere whose radius is about 0.4 of its atom's shortest bond, so a change in that bond at the face changes the value by that alone.", "The cut isn't flat, but goes round some atoms.", "The cut breaks 10.2 Co–O (2.14 Å) and 6.8 Ti–O (1.96 Å) bonds per nm², for the two new faces together.", "The slab is bare and stoichiometric. A learned potential (PET-OMat) chose its cut and starting positions, from which r²SCAN+U relaxed it, with its middle held. A reconstruction may have been missed.", "The values leave out spin–orbit coupling.", "The remaining notes are on the crystal's structure and ground state.", "In our tests on oxides, the gap in r²SCAN with a U missed measured ones by 0.5 eV on average, and was about as often too wide as too narrow.", "r²SCAN+U can choose the wrong magnetic order, or give one to a crystal that really has none."], "caution": "Some of these results are doubtful; see the notes after them.", "structure": {"cell": {"a": 5.055, "c": 8.893}, "sites": [["Co", "2b", 0, 0, 0], ["Ti", "2c", "1/3", "2/3", 0.25], ["W", "2d", "2/3", "1/3", 0.25], ["O", "12i", 0.0061, 0.3565, 0.6333]], "relaxed_in": "r²SCAN+U (U = 2.3 eV on Co, 1.4 eV on Ti and 3 eV on W)", "starting_structure": "a calculated one from the Alexandria database", "slab": {"atoms": 180, "thickness_A": 16.7, "surface_cell": {"a": 8.76, "b": 13.46, "gamma": 90.0}}}, "values": {"surface_energy_J_per_m2": 0.77, "ionisation_energy_eV": 8.09, "electron_affinity_eV": 5.23, "gap_at_face_eV": 2.65, "filled_surface_states_above_valence_top_eV": 0.22, "tensile_surface_stress_averaged_over_directions_N_per_m": -0.4, "outer_atoms_move_out_from_slab_middle_A": {"O": 0.52}, "moment_within_spheres_of_topmost_atoms_μB": {"Co": 2.48}, "their_moment_within_spheres_in_the_crystal_μB": {"Co": 2.65}}, "ground_state": {"method": "r²SCAN+U", "program": "dft", "energy_above_hull_meV_per_atom": 79, "magnetic_order": "antiferromagnetic"}, "notes_on_the_results": {"notes": ["Shaken and relaxed in DFT, the crystal itself gains a little by distorting, which may have lowered this surface energy by up to 0.03 J/m².", "A calculation of the band edges in HSE06 failed.", "In the slab's middle, the orbitals that have a U started from the crystal's own filling. Near its faces they went on from a thinner slab's, which had started from that too. The free atoms were slightly shaken. Some or all of the outer Co ions ended in another filling than the crystal's. The outer ions' other fillings weren't searched, and one may lie lower."]}, "run_times": {"this_property": ["The learned potential PET-OMat, first guess at the structure, which DFT may not use (18 atoms): 12 s on 4 vCPUs (AMD EPYC).", "The learned potential PET-OMat, screening and relaxations of candidate slabs, 5 runs: from 13 s (at most 96 atoms) to 7.0 min (at most 200 atoms, 1 face) on 16 vCPUs, summing to 19 min.", "r²SCAN+U relaxation in a fixed cell, 9 runs (spin-polarised): from 39 s (18 atoms, 64 k-points, 8 steps) to 17 min (180 atoms, 4 k-points, cell with vacuum, 8 steps) on 16 vCPUs (Intel Xeon), summing to 62 min.", "r²SCAN+U single point, 10 runs (spin-polarised): from 25 s (36 atoms, 36 k-points) to 8.7 min (180 atoms, 6 k-points, cell with vacuum) on 16 vCPUs (Intel Xeon), summing to 35 min.", "r²SCAN+U single point, 2 runs (18 atoms, spin-polarised): 35 s (64 k-points) and 42 s (90 k-points) on 4 vCPUs (Intel Xeon).", "r²SCAN+U single point with band energies, 3 runs (spin-polarised, cell with vacuum): from 8.3 min (108 atoms, 12 k-points, bands at 29 k-points) to 23 min (180 atoms, 6 k-points, bands at 17 k-points) on 16 vCPUs (Intel Xeon), summing to 40 min.", "r²SCAN+U single point with band energies (18 atoms, 48 k-points, bands at 1 k-point, spin-polarised): 10 s on 4 vCPUs (Intel Xeon).", "HSE06 single point (18 atoms, 48 k-points, spin-polarised): 34 s on 16 vCPUs (Intel Xeon).", "HSE06 single point, unfinished, 2 runs (72 atoms, spin-polarised, cell with vacuum): 10 h (6 k-points) and 10 h (3 k-points) on 16 vCPUs (Intel Xeon).", "HSE06 single point, out of memory (126 atoms, 2 k-points, spin-polarised, cell with vacuum): 24 s on 16 vCPUs (Intel Xeon).", "Together these used 362 vCPU-hours.", "These runs were for 3 cuts of its faces together."]}}